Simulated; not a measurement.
{"formula": "Ba2Pt3AgSi4", "space_group": "P-4m2", "property": "electric field gradients and quadrupole couplings", "method": {"name": "r²SCAN", "program": "dft", "known_error": "These runs use's own PAW data, which differ from the ground state's."}, "notes": ["The gradients are for atoms at rest. Vzz is the tensor's principal value of largest size. A coupling is the size of eQVzz/h, for the isotope's tabulated quadrupole moment Q (Stone, IAEA, INDC(NDS)-0833, 2021). A site's number counts its element's sites in the structure's order.", "Spin–orbit coupling is left out, which can move the gradients at and beside Pt. In our tests it moved some heavy elements' by next to nothing, and Bi's in Bi₂Se₃ by over half."], "caution": "Some of these results are doubtful; see the notes after them.", "structure": {"cell": {"a": 4.447, "c": 10.12}, "sites": [["Ba", "2g", 0, 0.5, 0.2542], ["Pt", "1a", 0, 0, 0], ["Pt", "2g", 0, 0.5, 0.614], ["Ag", "1b", 0.5, 0.5, 0], ["Si", "1c", 0.5, 0.5, 0.5], ["Si", "1d", 0, 0, 0.5], ["Si", "2g", 0, 0.5, 0.8701]], "relaxed_in": "r²SCAN", "starting_structure": "a guess, made by putting other elements into a known structure and scaling its cell"}, "values": {"sites": {"Ba": {"Vzz_1e21_V_per_m2": 3.41, "asymmetry": 0.64, "isotope": "137Ba", "quadrupole_coupling_size_MHz": 19.5, "highest_NQR_line_MHz": 10.4}, "Pt1": {"Vzz_1e21_V_per_m2": 9.69, "asymmetry": 0.0, "Vzz_axis": "along c"}, "Pt2": {"Vzz_1e21_V_per_m2": -2.29, "asymmetry": 0.76, "Vzz_axis": "at right angles to c"}, "Ag": {"Vzz_1e21_V_per_m2": 4.3, "asymmetry": 0.0}, "Si1": {"Vzz_1e21_V_per_m2": -3.02, "asymmetry": 0.0}, "Si2": {"Vzz_1e21_V_per_m2": -2.81, "asymmetry": 0.0}, "Si3": {"Vzz_1e21_V_per_m2": -0.54, "asymmetry": 0.82}}}, "ground_state": {"method": "r²SCAN", "program": "dft", "energy_above_hull_meV_per_atom": 149, "magnetic_order": "none"}, "notes_on_the_results": {"notes": ["At Pt2, a coarser mesh of k-points changes the gradient by 15%.", "By Löwdin's projections in the DFT code, Pt1's d orbitals hold 9.01 electrons, and dxy + dx²−y² − (dxz + dyz)/2 − dz² is −0.04, with z along the axis of Vzz; Pt2's d orbitals hold 8.93 electrons, and dxy + dx²−y² − (dxz + dyz)/2 − dz² is +0.05, with z along the axis of Vzz. These counts move charge from anions to cations, so they compare only between sites with like neighbours, and to about 0.03 electron. A positive imbalance makes Vzz more positive, but uneven p orbitals, which aren't counted, often outweigh it.", "The gradient at Pt1 and Pt2 is what is left of large parts that cancel.", "At Ba, Ag, Si1, Si2 and Si3, a coarser mesh of k-points may change the gradient by up to a quarter, or by 0.04 × 10²¹ V/m² where it is small.", "We haven't compared a gradient at Pt1 and Pt2 with measurement, so the known error doesn't cover it.", "Where the asymmetry is near 1, Vzz's sign and axis say little."]}, "run_times": {"this_property": ["r²SCAN single point with electric field gradients (10 atoms, 1,960 k-points): 56 s on 4 vCPUs (Intel Xeon).", "r²SCAN single point with electric field gradients on a coarser k-mesh as a check (10 atoms, 968 k-points): 32 s on 4 vCPUs (Intel Xeon).", "r²SCAN single point (10 atoms, 432 k-points): 32 s on 4 vCPUs (AMD EPYC).", "Together these used 8.0 vCPU-minutes."]}}